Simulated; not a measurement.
{"formula": "Ca4PdN2", "space_group": "Cmcm", "property": "point defect", "of": {"defect": "P on N's site"}, "method": {"name": "HSE06 supercell at one k-point, with the atoms held where r²SCAN left them after a search in PBEsol, and corrected for its size", "program": "VASP 6.6.1, with our DFT code for the band gap and the permittivities, our DFT code for the step to the valence-band top, and pydefect 0.10.1 for the correction", "known_error": "This sort of defect wasn't checked systematically, but donors' levels deeper than 0.1 eV were 0.3 eV from measured ones on average, and anion vacancies' 0.5 eV; it binds localised holes less deeply than our study in r²SCAN, by up to 2 eV in the widest gaps. Any check of this hybrid's levels against measurement, here or in the notes, used r²SCAN's step from the supercell's highest filled level to the valence-band top. None was repeated with the hybrid's own step, which is used here. That step is calculated in our DFT code, and is taken to be the same in VASP."}, "notes": ["Charges from +4 to −2 were calculated, in a supercell of 70 atoms whose images lie 11.0 Å apart. There, at one mean-value k-point, away from Γ, VASP relaxed 23 defect structures with PBEsol, and then, with r²SCAN, the best at each charge that the defect held. A relaxation stops, often at its first step in the second functional, once it is predicted to gain under 4 meV more in the first or 8 meV in the second, and that gain is counted. One that runs out of steps may have up to 50 meV left. The size correction (after Kumagai and Oba) uses a static permittivity of 20 to 34 by axis.", "An electron that might trap itself beside it wasn't sought. Only the nearest neighbours are listed, so longer bonds may be left out."], "structure": {"cell": {"a": 3.675, "b": 12.082, "c": 12.311}, "sites": [["Ca", "4a", 0, 0, 0], ["Ca", "4c", 0, 0.4398, 0.25], ["Ca", "8f", 0, 0.2617, 0.5999], ["Pd", "4c", 0, 0.1223, 0.25], ["N", "8f", 0, 0.3637, 0.0697]], "relaxed_in": "r²SCAN", "starting_structure": "a calculated one from the Alexandria database"}, "values": {"host_band_gap_eV": 0.76, "stable_charges": [1, 0], "transition_levels": [{"charges": "+1/0", "above_valence_band_eV": 0.23, "below_conduction_band_eV": 0.53}]}, "ground_state": {"method": "r²SCAN", "program": "our DFT code", "energy_above_hull_meV_per_atom": 66, "magnetic_order": "none"}, "notes_on_the_results": {"notes": ["VASP then ran HSE06 on three of the defect's structures and on the perfect cell, with the atoms held. Those are the states that were stable in r²SCAN or might become so, and the hybrid hasn't tested any other charge. The valence-band top is the perfect cell's highest level, moved by HSE06's own step from its k-point to the true top, and the gap of 0.8 eV is HSE06's by our DFT code. The step from the perfect cell's highest filled level to the valence-band top is 0.12 eV, by two HSE06 runs in our DFT code on r²SCAN's structures: the perfect supercell at its one k-point, and the crystal's own cell on a k-mesh. Having only one k-point shifts that level, usually downwards through the exact exchange, and counting the step from it cancels that error.", "As the Fermi level rises through the gap, the defect's charge goes from +1 to 0. (+1/0) lies 0.23 eV above the valence-band top and 0.53 eV below the conduction-band bottom. No negative state was found to be stable in the gap.", "Counting from the valence-band top, the study from r²SCAN's energies, in the same gap, has (+1/0) at 0.26 eV. That study's energy at a charge of +1 isn't plain r²SCAN's, whose self-interaction tends to spread a carrier. The trapped hole's energy is taken from its orbital, as calculated in the same structure without that carrier. That study's figures are by VASP.", "At a charge of 0, it has 6 Ca at 2.66 to 2.93 Å, where N had 6 Ca at 2.40 to 2.61 Å, and lies 0.4 Å off the site. At a charge of +1, with one unpaired electron, it has 1 Pd at 2.52 Å and 4 Ca at 2.66 to 2.90 Å, where N had 6 Ca at 2.40 to 2.61 Å (of which 2 Ca are now 3.16 Å away), and lies 0.7 Å off the site.", "The remaining notes are on the crystal's structure and ground state.", "At its size, the gap in r²SCAN is typically 20 to 40% too narrow, by our tests, and can be under half the real one."]}, "run_times": {"this_property": ["Our DFT code, r²SCAN single point (14 atoms, 40 k-points): 12 s on 4 vCPUs (Intel Xeon).", "Our DFT code, HSE06 single point with band energies (14 atoms, 96 k-points, bands at 3 k-points): 3.8 min on 16 vCPUs (AMD EPYC).", "Our DFT code, HSE06 single point (14 atoms, 96 k-points): 2.5 min on 16 vCPUs (Intel Xeon).", "Our DFT code, r²SCAN single point with band energies (14 atoms, 96 k-points, bands at 4 k-points): 19 s on 4 vCPUs (Intel Xeon).", "Our DFT code, r²SCAN DFPT Γ-point phonons, permittivity and Born charges with their ground state (14 atoms, 80 k-points, 270-point k-mesh for the density and further k-points of its own for the field's response): 3.0 min on 16 vCPUs (Intel Xeon).", "pydefect, finite-size charge corrections, 35 runs: 2 to 8 s each on 4 vCPUs, summing to 1.9 min.", "Our DFT code, HSE06 single point of the perfect supercell for the step to the valence-band top (70 atoms, 1 k-point): 69 s on 16 vCPUs (Intel Xeon).", "Our DFT code, HSE06 single point with band edges for the step to the valence-band top (14 atoms, 56 k-points): 88 s on 16 vCPUs (Intel Xeon).", "Its runs, timed or not, include those on the perfect crystal, and the semilocal search for the defect's structures."]}}